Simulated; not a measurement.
{"formula": "Na3AlP2", "space_group": "Ibam", "property": "phonon spectrum", "method": {"name": "harmonic phonons by finite displacements in r²SCAN", "program": "The DFT code for the forces and phonopy 4.13 for the interpolation, with our own scripts for the force constants and sums", "known_error": "In our tests of r²SCAN on insulators without moments, the highest optical frequency at Γ, without any longitudinal shift, was typically 1.3% from the measured one (91 crystals) and the entropy at 298 K 1.2% (62), with nine in ten within about 6 and 4%, but one soft polar mode was 30% too low."}, "notes": ["The force constants are from frozen waves at 5 distinct wavevectors, on a superlattice that is at least 12 Å across.", "The LO–TO splitting is from Born charges and ε∞ found by perturbation theory with r²SCAN.", "The optical frequencies at Γ are without the shift of the longitudinal modes.", "The sums over the modes are given whether or not the crystal survives to each temperature, and leave out anharmonicity and thermal expansion.", "An instability between the calculated wavevectors could be missed, as could a weak one to a uniform strain.", "The Debye temperature is that of a Debye spectrum with the same mean frequency, and can lie far from the usual one, which rests on the sound waves.", "The dispersion's lines are in the reciprocal axes of the conventional cell, and run from Γ up to the wave that doubles the primitive cell. A point with * is interpolated, which is least sure for the lowest branches, and can make a real mode imaginary. At ζ = 0 the longitudinal modes have their shift for that direction.", "Wavevectors q are in the reciprocal axes of the conventional cell. After ≡ comes the shortest equivalent one.", "The remaining notes are on the crystal's structure and ground state.", "The gap in r²SCAN is typically 20 to 30% too narrow, by our tests."], "values": {"has_imaginary_modes": false, "highest_frequency_cm-1": 423, "optical_frequencies_at_gamma_cm-1": [68, 73, 78, 93, 101, 104, 117, 128, 136, 144, 152, 158, 176, 180, 192, 193, 209, 210, 223, 229, 235, 249, 250, 256, 277, 278, 305, 310, 320, 323, 382, 397, 409], "highest_longitudinal_frequency_at_gamma_cm-1": 420, "frequencies_at_zone_boundary_cm-1": {"q = (1/2, 1/2, 0)": [45, 57, 60, 70, 73, 86, 107, 112, 118, 128, 129, 133, 140, 144, 152, 182, 184, 184, 191, 206, 212, 216, 227, 227, 242, 259, 267, 268, 283, 300, 307, 323, 330, 390, 410, 422], "q = (0, 0, 1) ≡ (0, 1, 0)": [52, 53, 54, 65, 85, 87, 114, 118, 121, 125, 137, 141, 153, 165, 166, 169, 175, 178, 192, 193, 196, 199, 217, 241, 247, 259, 262, 272, 282, 302, 307, 323, 330, 395, 408, 422], "q = (0, 1/2, 1/2)": [69, 69, 77, 77, 93, 93, 114, 114, 118, 118, 140, 140, 155, 155, 168, 168, 185, 185, 194, 194, 203, 203, 216, 216, 242, 242, 256, 256, 311, 311, 317, 317, 382, 382, 402, 402], "q = (1/2, 0, 1/2)": [81, 81, 85, 85, 95, 95, 103, 103, 111, 111, 129, 129, 153, 153, 158, 158, 184, 184, 198, 198, 214, 214, 225, 225, 244, 244, 251, 251, 310, 310, 316, 316, 381, 381, 402, 402]}, "dispersion_cm-1": {"(ζ, 0, 0)": {"ζ = 0": [0, 0, 0, 68, 73, 88, 93, 101, 104, 117, 128, 136, 144, 152, 158, 176, 180, 192, 193, 209, 210, 223, 229, 238, 249, 256, 276, 277, 278, 305, 310, 320, 323, 397, 409, 412], "ζ = 1/2*": [43, 51, 66, 70, 81, 97, 107, 108, 117, 123, 127, 129, 136, 144, 149, 183, 184, 191, 193, 205, 206, 218, 226, 229, 245, 260, 263, 268, 282, 302, 306, 323, 330, 394, 407, 423], "ζ = 1": [52, 53, 54, 65, 85, 87, 114, 118, 121, 125, 137, 141, 153, 165, 166, 169, 175, 178, 192, 193, 196, 199, 217, 241, 247, 259, 262, 272, 282, 302, 307, 323, 330, 395, 408, 422]}, "(0, ζ, 0)": {"ζ = 0": [0, 0, 0, 68, 73, 78, 93, 101, 104, 117, 134, 136, 144, 152, 162, 176, 180, 192, 193, 209, 210, 229, 235, 242, 250, 256, 268, 277, 278, 305, 310, 320, 323, 382, 409, 420], "ζ = 1/2*": [33, 42, 62, 63, 68, 86, 90, 111, 113, 118, 142, 143, 143, 153, 155, 175, 185, 192, 192, 201, 203, 209, 228, 246, 247, 257, 264, 273, 280, 303, 308, 322, 327, 389, 409, 421], "ζ = 1": [52, 53, 54, 65, 85, 87, 114, 118, 121, 125, 137, 141, 153, 165, 166, 169, 175, 178, 192, 193, 196, 199, 217, 241, 247, 259, 262, 272, 282, 302, 307, 323, 330, 395, 408, 422]}, "(0, 0, ζ)": {"ζ = 0": [0, 0, 0, 73, 78, 93, 101, 103, 104, 117, 128, 136, 144, 158, 161, 176, 180, 192, 193, 209, 210, 223, 229, 235, 249, 250, 256, 277, 278, 305, 310, 323, 382, 397, 399, 409], "ζ = 1/2*": [69, 72, 78, 85, 87, 91, 108, 112, 113, 123, 134, 142, 154, 165, 165, 168, 184, 188, 188, 197, 198, 202, 223, 225, 228, 247, 256, 257, 313, 313, 315, 316, 385, 387, 395, 403], "ζ = 1": [52, 53, 54, 65, 85, 87, 114, 118, 121, 125, 137, 141, 153, 165, 166, 169, 175, 178, 192, 193, 196, 199, 217, 241, 247, 259, 262, 272, 282, 302, 307, 323, 330, 395, 408, 422]}}, "density_of_states": {"bin_width_cm-1": 25, "percent_of_modes": [0, 1, 6, 9, 11, 9, 8, 9, 10, 8, 7, 1, 10, 2, 1, 4, 5]}, "mean_frequency_cm-1": 201, "mean_frequency_by_element_cm-1": {"Na": 149, "Al": 290, "P": 233}, "debye_temperature_of_the_mean_frequency_K": 385, "widest_gap_cm-1": 0, "zero_point_energy_meV_per_atom": 37.4, "vibrational_free_energy_meV_per_atom": {"50 K": 37, "100 K": 34, "200 K": 17, "298 K": -9, "600 K": -133, "1000 K": -355}, "vibrational_entropy_J_per_K_mol_atoms": {"50 K": 2.8, "100 K": 9.5, "200 K": 21.6, "298 K": 30.3, "600 K": 46.9, "1000 K": 59.4}, "isochoric_heat_capacity_J_per_K_mol_atoms": {"50 K": 5.9, "100 K": 13.7, "200 K": 20.6, "298 K": 22.7, "600 K": 24.4, "1000 K": 24.7}, "isochoric_specific_heat_at_298_K_J_per_g_K": 0.864, "mean_on_site_force_constant_N_per_m": {"Na": 36, "Al": 153, "P": 115}, "rms_displacement_along_one_axis_at_298_K_Å": {"Na": 0.167, "Al": 0.1, "P": 0.107}, "rms_displacement_along_one_axis_at_0_K_Å": {"Na": 0.078, "Al": 0.053, "P": 0.055}, "rms_displacement_by_axis_at_298_K_Å": {"Na": {"a": 0.158, "b": 0.158, "c": 0.184}, "Al": {"a": 0.103, "b": 0.1, "c": 0.096}, "P": {"a": 0.108, "b": 0.109, "c": 0.105}}}, "structure": {"cell": {"a": 6.758, "b": 13.198, "c": 6.003}, "sites": [["Na", "4a", 0, 0, 0.25], ["Na", "8j", 0.1881, 0.3091, 0], ["Al", "4b", 0.5, 0, 0.25], ["P", "8j", 0.1975, 0.6013, 0]], "relaxed_in": "r²SCAN", "starting_structure": "a measured one from the Crystallography Open Database"}, "ground_state": {"method": "r²SCAN", "program": "dft", "energy_above_hull_meV_per_atom": 0, "magnetic_order": "none"}, "notes_on_the_results": {"notes": ["The zone's boundary is listed only where a wave doubles the cell. The softest mode there has 78% of its kinetic energy on Na and 22% on P. Na moves furthest.", "The spectrum has no gap wider than 6 cm⁻¹."]}, "run_times": {"this_property": ["r²SCAN single point (12 atoms, 128 k-points): 13 s on 4 vCPUs (AMD EPYC).", "r²SCAN single point, 48 runs: from 7 s (12 atoms, 128 k-points) to 19 s (24 atoms, 64 k-points) on 16 vCPUs (AMD EPYC), summing to 11 min.", "r²SCAN DFPT permittivity and Born charges with their ground state (12 atoms, 48 k-points, further k-points of its own for the field's response): 11 s on 16 vCPUs (AMD EPYC).", "phonopy, phonon spectrum and thermal properties from given force constants (12 atoms): 5 s on 4 vCPUs (AMD EPYC).", "phonopy, phonon density of states from given force constants (12 atoms): 3 s on 4 vCPUs (AMD EPYC).", "phonopy, phonon dispersion from given force constants (12 atoms): 2 s on 4 vCPUs (AMD EPYC).", "Together these used 3.0 vCPU-hours."]}}